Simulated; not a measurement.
{"formula": "Sr2Ti6O13", "space_group": "C2/m", "property": "electronic permittivity and Born charges", "method": {"name": "HSE06 perturbation theory, with the ions held, on the structure from r²SCAN+U (U = 1.4 eV on Ti), in its magnetic order and averaged over that order's domains", "program": "dft", "known_error": "In our tests of HSE06 on 15 magnetic insulators, beside four in which it gave no value or didn't finish, the electronic permittivity was typically 6% from the measured one, and no crystal's mean error was much over 10%, except in two compounds of Eu, whose values were 20 and 51% too high."}, "notes": ["The indices and the reflectance, at normal incidence, hold well below the gap and above the vibrations, and the polarisability is by Clausius and Mossotti's relation. A single permittivity is a mean over directions, and the single index and the reflectance follow from the mean electronic permittivity. The principal indices are listed lowest first, and the birefringence is their spread.", "Tensors have x along a and y in the plane of a and b, and a Born tensor is that of the atom at its site's listed position, with a row for each direction of the field. An element's sites are numbered in the structure's order.", "The structure's stability wasn't tested in HSE06.", "The remaining notes are on the crystal's structure and ground state.", "r²SCAN+U can choose the wrong magnetic order, or give one to a crystal that really has none.", "A U can give moments to a compound with one d electron that really has none, as it does the metal SrVO₃, and VO₂, whose ions really pair."], "caution": "Some of these results are doubtful; see the notes after them.", "values": {"electronic_permittivity": 6.19, "refractive_index": 2.49, "principal_refractive_indices": [2.125, 2.536, 2.762], "birefringence": 0.637, "reflectance_below_the_gap": 0.182, "electronic_polarisability_Å3_per_formula_unit": 39.4, "electronic_permittivity_tensor": [[5.43, 0, 0.96], [0, 7.63, 0], [0.96, 0, 5.51]], "born_charges_e": [{"site": "Sr", "mean": 2.89, "tensor": [[3.48, 0, 0.01], [0, 2.75, 0], [0.26, 0, 2.43]]}, {"site": "Ti1", "mean": 6.77, "tensor": [[6.47, 0, 0.4], [0, 7.92, 0], [0.98, 0, 5.91]]}, {"site": "Ti2", "mean": 4.69, "tensor": [[2.6, 0, 1.41], [0, 4.7, 0], [-0.02, 0, 6.78]]}, {"site": "Ti3", "mean": 2.63, "tensor": [[2.62, 0, -1.53], [0, 1.36, 0], [-1.44, 0, 3.89]]}, {"site": "O1", "mean": -3.91, "tensor": [[-6.81, 0, -2.78], [0, -1.82, 0], [-2.76, 0, -3.11]]}, {"site": "O2", "mean": -2.53, "tensor": [[-2.53, 0, -0.85], [0, -1.5, 0], [-0.92, 0, -3.54]]}, {"site": "O3", "mean": -2.55, "tensor": [[-2.04, 0, -0.32], [0, -1.1, 0], [0.42, 0, -4.49]]}, {"site": "O4", "mean": -2.94, "tensor": [[-3.7, 0, 2.65], [0, -1.44, 0], [1.51, 0, -3.7]]}, {"site": "O5", "mean": -2.08, "tensor": [[-0.51, 0, 0.29], [0, -3.76, 0], [0.72, 0, -1.97]]}, {"site": "O6", "mean": -2.52, "tensor": [[-1.28, 0, -0.49], [0, -3.93, 0], [0.1, 0, -2.34]]}, {"site": "O7", "mean": -2.4, "tensor": [[-1.7, 0, -0.2], [0, -4.09, 0], [-0.24, 0, -1.41]]}]}, "structure": {"cell": {"a": 14.824, "b": 3.894, "c": 9.111, "beta": 98.34}, "sites": [["Sr", "4i", 0.4514, 0, 0.2213], ["Ti", "4i", 0.1209, 0, 0.0982], ["Ti", "4i", 0.1644, 0, 0.4435], ["Ti", "4i", 0.2446, 0, 0.7745], ["O", "2a", 0, 0, 0], ["O", "4i", 0.0647, 0, 0.2996], ["O", "4i", 0.1249, 0, 0.6205], ["O", "4i", 0.1656, 0, 0.9153], ["O", "4i", 0.2362, 0, 0.2494], ["O", "4i", 0.3006, 0, 0.5692], ["O", "4i", 0.376, 0, 0.8862]], "relaxed_in": "r²SCAN+U (U = 1.4 eV on Ti)", "starting_structure": "a measured one from the Crystallography Open Database"}, "ground_state": {"method": "r²SCAN+U", "program": "dft", "energy_above_hull_meV_per_atom": 14, "magnetic_order": "antiferromagnetic"}, "notes_on_the_results": {"notes": ["The field's k-mesh was a little too coarse. So HSE06's response is corrected by half of the change that PBEsol+U shows from that mesh to a converged one, since HSE06's electronic permittivity changed by about that share in our tests. Uncorrected, the mean electronic permittivity is 6.17.", "Where the gap without exact exchange is narrow or closed, as it is here, HSE06's electronic permittivity can be far off."]}, "run_times": {"this_property": ["HSE06 single point (42 atoms, 18 k-points, spin-polarised): 25 min on 16 vCPUs (Intel Xeon).", "HSE06 DFPT permittivity and Born charges with their ground state (42 atoms, 18 k-points, spin-polarised): 2.0 h on 32 vCPUs (AMD EPYC).", "PBEsol+U single point, 3 runs (42 atoms, spin-polarised): from 17 s (3×3×3 k-mesh) to 96 s (80 k-points) on 16 vCPUs (AMD EPYC), summing to 2.2 min.", "PBEsol+U search for the lowest filling of the orbitals (42 atoms, 8 k-points, spin-polarised, light settings): 50 s on 16 vCPUs (AMD EPYC).", "PBEsol+U single point with band energies, 2 runs (42 atoms, 80 k-points, spin-polarised): 1.7 min (bands at 66 k-points) and 9.2 min (bands at 106 k-points) on 16 vCPUs (AMD EPYC).", "PBEsol+U DFPT permittivity and Born charges with their ground state (42 atoms, 18 k-points, spin-polarised): 11 min on 16 vCPUs (AMD EPYC).", "PBEsol+U DFPT permittivity and Born charges with their ground state (42 atoms, 48 k-points, 4×4×4 k-mesh for the field's response in a reduced basis, spin-polarised): 9.8 min on 32 vCPUs (AMD EPYC).", "Together these used 83 vCPU-hours."]}}